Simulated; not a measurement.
{"formula": "Sr2PdPt4Si3", "space_group": "P-4m2", "property": "orbital make-up of the electronic states", "method": {"name": "r²SCAN, with Löwdin's projections of the states", "program": "our DFT code", "known_error": "In our tests on 61 crystals, our DFT code and VASP agreed within 0.05 eV on a centre and 1 point on a share nine times in ten, but another choice of orbitals often changes a share by 10 to 60% of itself, and typically moves a centre by 0.1 eV, or by 0.3 for an early metal's d and 0.7 for a metal's p."}, "notes": ["Our DFT code projects the states on free atoms' orbitals, made orthogonal by Löwdin's method, and our own script averages over energy, so counts and shares are approximate.", "A shell's centre is the mean energy of the middle 80% of its filled states, over all its element's atoms, and its marks are the means around their 10% and 90% points. Its count includes its share of the bonds, so a formally empty shell has one too.", "Energies are from the Fermi level, and states are counted down to −12 eV, or −17 for Si 3p. A shell may have gaps between its marks, so its centre is a mean and needn't be a level. Weight in a distant band can pull a mark far out, and the centre too.", "Densities of states are of both spins, and are converged to about 5%, except beside narrow peaks and in dips. Those at the Fermi level are averaged over about 0.1 eV, so beside a steep edge they take in its tail.", "The rest of the states lies in shells that aren't named, such as most elements' outer s, or in no orbital, as between the atoms. Most metals' empty p shells aren't projected on, so their neighbours' counts and shares take in part of that weight.", "The empty d shell of Sr is projected on for the shares, and not for the counts.", "The d shell of Sr is wide enough to take in part of the neighbours' states, so its weight at the Fermi level can be too high.", "These states are calculated without spin–orbit coupling, which would split Pt 5d."], "structure": {"cell": {"a": 4.315, "c": 10.08}, "sites": [["Sr", "2g", 0, 0.5, 0.2438], ["Pd", "1a", 0, 0, 0], ["Pt", "1c", 0.5, 0.5, 0.5], ["Pt", "1d", 0, 0, 0.5], ["Pt", "2g", 0, 0.5, 0.8528], ["Si", "1b", 0.5, 0.5, 0], ["Si", "2g", 0, 0.5, 0.6199]], "relaxed_in": "r²SCAN", "starting_structure": "a calculated one from the Alexandria database"}, "values": {"filled_shells": {"Pd 4d": {"electrons_per_atom": 9.4, "centre_eV": -2.76, "lower_mark_eV": -4.7, "upper_mark_eV": -1.0}, "Pt 5d": {"electrons_per_atom": 9.1, "centre_eV": -3.87, "lower_mark_eV": -5.7, "upper_mark_eV": -1.7}, "Si 3p": {"electrons_per_atom": 3.0, "centre_eV": -3.93, "lower_mark_eV": -6.3, "upper_mark_eV": -0.6}}, "states_at_the_fermi_level_per_eV_per_atom": 0.5, "mean_states_per_eV_per_atom_in_ranges_from_the_fermi_level": {"−1.5 to 0 eV": 0.56, "−0.3 to 0 eV": 0.53, "0 to 0.3 eV": 0.48, "0 to 1.5 eV": 0.4}, "shares_at_the_fermi_level_percent": {"Si 3p": 31, "Pt 5d": 29, "Sr 4d": 14, "Pd 4d": 10, "the rest": 16}, "states_at_the_fermi_level_per_eV_per_atom_of_its_element": {"Sr 4d": 0.35, "Pd 4d": 0.48, "Pt 5d": 0.36, "Si 3p": 0.51}}, "ground_state": {"method": "r²SCAN", "program": "our DFT code", "energy_above_hull_meV_per_atom": 109, "magnetic_order": "none"}, "notes_on_the_results": {"notes": ["Within 1.5 eV of the Fermi level the density of states, per eV and atom and averaged over about 0.1 eV, is highest (0.80) at −1.35 eV. Within 1.5 eV of the Fermi level it is lowest (0.31) at +1.45 eV."]}, "run_times": {"this_property": ["Our DFT code, r²SCAN single point with density of states, 2 runs (10 atoms, 256 k-points, 1,575-point k-mesh for the density of states): 36 to 44 s each on 16 vCPUs (Intel Xeon).", "Of these, the runs added for the analysis of the shells (methods run: r²SCAN) used 9.6 vCPU-minutes.", "Of these, the runs added for the analysis of the Fermi level (methods run: r²SCAN) used 12 vCPU-minutes.", "A calculation may also rest on runs that weren't added for it."]}}